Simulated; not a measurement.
{"formula": "C13H12N4O", "space_group": "P2_1", "property": "refractive index and optical absorption", "method": {"name": "r²SCAN+rVV10 by independent particles, moved to HSE06's gap, without excitons, local fields, phonons or spin–orbit coupling", "program": "dft", "known_error": "In our tests on three crystals of molecules or rare-gas atoms the refractive index was 6 to 9% too high, partly because their relaxed cells are denser than the measured ones."}, "notes": ["Local fields, which are strong in a molecule or a molecular ion, would lower the index most along its bonds, and can halve the birefringence, though they hardly changed a carbonate's.", "The onsets rest on HSE06's gap, which is too narrow in such crystals, and leave out excitons, which lower a real edge and so take back much of that error, or reverse it. In our two tests, that gap lay 0.3 and 0.4 eV above the measured edge of absorption.", "Coordinates of k are in the reciprocal axes of the conventional cell.", "The remaining notes are on the crystal's structure and ground state.", "In a crystal of molecules, the gap in r²SCAN+rVV10 was typically 35 to 45% narrower than by G₀W₀ in our tests."], "caution": "The crystal's structure or ground state is in some doubt; see the notes after the results.", "values": {"refractive_index_at_long_wavelengths": 1.77, "electronic_permittivity": 3.13, "refractive_index_at_589_nm": 1.81, "refractive_index_at_589_nm_by_polarisation": {"at 24° from a": 1.68, "along b": 1.86, "at 27° from c": 1.89}, "birefringence_at_long_wavelengths": 0.195, "birefringence_at_589_nm": 0.214, "abbe_number": 23, "onset_of_direct_absorption_at_1_per_μm_eV": 4.61, "onset_above_band_gap_eV": 0.06, "onset_of_direct_absorption_at_10_per_μm_eV": 4.63, "direct_absorption_at_589_nm_per_μm": 0, "efficiency_of_an_ideal_solar_cell_0.5_μm_thick_by_direct_absorption_percent": 0.0}, "structure": {"cell": {"a": 4.239, "b": 8.199, "c": 16.031, "beta": 93.09}, "sites": [["C", "2a", 0.0553, 0, 0.2548], ["C", "2a", 0.0107, 0.4218, 0.0619], ["C", "2a", 0.0474, 0.5121, 0.5916], ["C", "2a", 0.1009, 0.5738, 0.6719], ["C", "2a", 0.1887, 0.584, 0.5244], ["C", "2a", 0.1794, 0.1553, 0.7106], ["C", "2a", 0.3281, 0.5785, 0.1304], ["C", "2a", 0.2785, 0.2534, 0.785], ["C", "2a", 0.2992, 0.7081, 0.6848], ["C", "2a", 0.3076, 0.4621, 0.8724], ["C", "2a", 0.3888, 0.7169, 0.5376], ["C", "2a", 0.4434, 0.7787, 0.618], ["C", "2a", 0.5127, 0.7226, 0.1473], ["H", "2a", -0.0764, 0.1612, 0.6979], ["H", "2a", 0.1496, 0.0957, 0.216], ["H", "2a", 0.1113, 0.9097, 0.4191], ["H", "2a", 0.1402, 0.5356, 0.4621], ["H", "2a", 0.151, 0.8848, 0.9895], ["H", "2a", 0.2482, 0.9193, 0.2758], ["H", "2a", 0.2442, 0.0285, 0.7211], ["H", "2a", 0.2553, 0.5813, 0.8967], ["H", "2a", 0.2906, 0.1983, 0.6545], ["H", "2a", 0.3416, 0.758, 0.7471], ["H", "2a", 0.398, 0.381, 0.3706], ["H", "2a", 0.5065, 0.7715, 0.4861], ["O", "2a", 0.15, 0.5702, 0.0573], ["N", "2a", 0.0921, 0.3456, 0.13], ["N", "2a", 0.1666, 0.4072, 0.7994], ["N", "2a", 0.2999, 0.4479, 0.1756], ["N", "2a", 0.4975, 0.8538, 0.0935]], "relaxed_in": "r²SCAN+rVV10", "starting_structure": "a measured one from the Crystallography Open Database"}, "ground_state": {"method": "r²SCAN+rVV10", "program": "dft", "energy_above_hull_meV_per_atom": 241, "magnetic_order": "none"}, "notes_on_the_results": {"notes": ["Every transition is moved up by 0.81 eV, which makes the least direct gap 4.61 eV, as in HSE06. The band gap in HSE06 is 4.54 eV, and without phonons nothing is absorbed between the two.", "The transition across r²SCAN+rVV10's least direct gap, at the zone-boundary point k = (0, 0, 0.5), is allowed: its Kane energy 2|p|²/m is 1.29 eV, as a mean over polarisations. That is summed over the 2 transitions within about 0.03 eV of the lowest. Another strong transition lies only 0.10 eV higher, and isn't counted.", "Some polarisation reaches 1 per μm at 4.61 eV, and at 4.75 eV all of them do, a spread of 0.15 eV. The first polarisation lies at 33° from a and the last at 34° from c, 87° apart.", "Up to 12 eV, the mean ε₂, smoothed by 0.1 eV, has peaks of 4.7 at 4.8 eV, 7.3 at 6.1 eV, 1.6 at 7.6 eV and 1.9 at 11.2 eV.", "The remaining notes are on the crystal's structure and ground state.", "Its volume ends 7% smaller and its cell's a ends 8% shorter than in the measured structure from which it began. The calculation leaves out thermal and zero-point expansion."]}, "run_times": {"this_property": ["HSE06 single point with band energies (60 atoms, 18 k-points, bands at 7 k-points): 39 s on 16 vCPUs (AMD EPYC).", "r²SCAN+rVV10 single point with independent-particle optics (60 atoms, 36 k-points, 18-point k-mesh for the optics, 229 bands, k·p interpolation between the k-points): 36 s on 16 vCPUs (Intel Xeon).", "r²SCAN+rVV10 single point with independent-particle optics (60 atoms, 36 k-points, 1 k-point for the optics, 89 empty bands): 39 s on 16 vCPUs (Intel Xeon).", "Together these used 30 vCPU-minutes."]}}